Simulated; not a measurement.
{"formula": "BiFe2PaO8", "space_group": "I-4m2", "property": "Bader charges", "method": {"name": "r²SCAN+U (U = 2.5 eV on Fe), with Bader's analysis of the density", "program": "our DFT code", "known_error": "In our tests on over 100 crystals, our DFT code's and VASP's mean charges of an element differed by 0.01 e in the median, and by about 0.3 e at most, in perchlorates, where our DFT code's match a calculation with all the electrons."}, "notes": ["A Bader charge is not an oxidation state: in a salt it's usually smaller, and in an alloy it also counts how the atoms share the space.", "Our own script averages the atoms' charges, and gives any maximum of the density on a bond between two like atoms of a non-metal or metalloid to those atoms.", "Electrons between the atoms, as in an electride, count as an atom's unless the density has a maximum there.", "The values leave out spin–orbit coupling.", "The remaining notes are on the crystal's structure and ground state.", "Few compounds of Pa have been made, so a missing competing phase is likelier than usual.", "r²SCAN+U can choose the wrong magnetic order, or give one to a crystal that really has none."], "caution": "The crystal's structure or ground state is in some doubt; see the notes after the results.", "structure": {"cell": {"a": 6.852, "c": 6.755}, "sites": [["Bi", "2a", 0, 0, 0], ["Fe", "2b", 0, 0, 0.5], ["Fe", "2c", 0, 0.5, 0.25], ["Pa", "2d", 0, 0.5, 0.75], ["O", "8i", 0.1877, 0, 0.3008], ["O", "8i", 0.3097, 0, 0.9447]], "relaxed_in": "r²SCAN+U (U = 2.5 eV on Fe)", "starting_structure": "a calculated one from the Alexandria database"}, "values": {"mean_charges_e": {"Bi": 2.57, "Fe": 1.85, "Pa": 3.06, "O": -1.17}, "mean_basin_volumes_Å3": {"Bi": 12.7, "Fe": 9.9, "Pa": 14.7, "O": 13.9}}, "ground_state": {"method": "r²SCAN+U", "program": "our DFT code", "energy_above_hull_meV_per_atom": 158, "magnetic_order": "ferrimagnetic"}, "notes_on_the_results": {"notes": ["The remaining notes are on the crystal's structure and ground state.", "Its opposed Fe moments are equal, as in an antiferromagnet, and it counts as ferrimagnetic only because no symmetry relates their sites.", "The crystal comes out as a metal with its U, which suits insulators: a U favours moments, and an order of charges or orbitals that would open a gap can be missed."]}, "run_times": {"this_property": ["Our DFT code, r²SCAN+U single point with Bader charges (12 atoms, 500 k-points, spin-polarised): 1.7 min on 16 vCPUs (Intel Xeon)."]}}